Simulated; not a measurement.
{"material": "amorphous Si₀.₈Be₀.₂O₁.₈ on 4H-SiC", "family": "amorphous insulators on GaN and silicon carbide", "design": {"channel": "4H-SiC", "host": "Si", "guest": "Be", "share": 0.2, "nitrogen": 0}, "what": "one cell of amorphous Si₀.₈Be₀.₂O₁.₈", "formula": "Be9O81Si36", "method": "Quenched from the melt with the learned potential PET-MAD, which also gave the vibrations, and relaxed with its cell in r²SCAN (our DFT code). The gap with vibrations is from one snapshot, so its difference from the gap at rest is noisy. A gap is at Γ. It passes over one filled level for every 20 anions, and up to as many empty ones that are spread over fewer than ten atoms. The optical permittivity is from r²SCAN in VASP.", "check_against_measurements": {"summary": "Barriers for holes were compared with 18 photoemission values from three groups, mostly of simple oxides on GaN. A change of insulator within one group's values was 0.63 eV off, against 1.03 eV for predicting no change, but among the metal oxides alone it was hardly better than predicting no change. Barriers for electrons failed the same check (1.6 eV off, no better than no change), and oxynitrides, the interface's own dipole and the other properties are unchecked.", "properties": {"barrier for holes": {"bar": "missed, with an error in a change of 0.63 eV, where 0.5 was allowed and predicting no change gives 1.03", "least_change_taken_as_resolved": "0.65 eV"}}, "failed": {"barrier for electrons": "an error in a change of 1.63 eV, against a bar of 0.50 and 1.60 for predicting no change"}}, "known_limit": "Against 12 measured cases on GaN and SiC, ten of this method's conduction edges were within about 0.8 eV, as often high as low. MgO's was about 3 eV too low, and that of an oxide of Al and Ti 1.5 eV too high. So a change in the barrier for electrons between insulators was no better than predicting none.", "caveats": ["By our own rule, a cell is partly crystallised if its cations' strongest Bragg peak is over half a perfect crystal's. Glassy ones have 0.15 to 0.4 of it, and some lie between.", "The hybrid's gaps of these glasses can miss those of real films by about 2 eV either way. Silica's is 9.9 eV against a measured 8.9 (Afanas'ev and Stesmans, 2000), and MgO's barriers on GaN are 2.3 eV for holes and 0.1 for electrons, against a measured 1.2 and 2.8 (Supardan and colleagues, 2019)."], "quench_ps": 13.8, "partly_crystallised": false, "density_g_cm3": 2.23, "optical_permittivity_zz": 2.195, "gap_ev": {"r2scan": 5.61, "hse06": 6.703, "dielectric_dependent_pbe0": 9.637, "dielectric_dependent_pbe0_with_vibrations": 9.325}, "cations": {"Be": {"anions_around": 3.333, "median_bond_angstrom": 1.605}, "Si": {"anions_around": 4.0, "median_bond_angstrom": 1.625}}, "largest_force_left_ev_angstrom": 0.053, "structure_from_learned_potential": {"lattice_angstrom": [[12.145, 0.0, 0.0], [0.0, 12.145, 0.0], [0.0, 0.0, 12.145]], "sites_fractional": [["Si", 0.7686, 0.9383, 0.4001], ["O", 0.5786, 0.4163, 0.0335], ["O", 0.4704, 0.2296, 0.6333], ["O", 0.9823, 0.4027, 0.028], ["O", 0.9279, 0.2355, 0.7392], ["Si", 0.2366, 0.9253, 0.2498], ["O", 0.9512, 0.2093, 0.1326], ["Si", 0.1107, 0.6255, 0.3979], ["O", 0.923, 0.3887, 0.2398], ["Si", 0.1301, 0.8839, 0.5976], ["Si", 0.6095, 0.8382, 0.2597], ["O", 0.6387, 0.0902, 0.1814], ["O", 0.722, 0.0628, 0.3832], ["Si", 0.8641, 0.4914, 0.299], ["O", 0.8794, 0.1588, 0.9434], ["Be", 0.9471, 0.0075, 0.6679], ["Si", 0.9259, 0.1022, 0.0581], ["O", 0.2906, 0.343, 0.5944], ["Si", 0.4185, 0.3285, 0.5606], ["Be", 0.4492, 0.9832, 0.3538], ["Si", 0.596, 0.503, 0.5639], ["Si", 0.2529, 0.3148, 0.7192], ["O", 0.0411, 0.6775, 0.0833], ["O", 0.903, 0.9123, 0.4], ["Si", 0.0457, 0.723, 0.9543], ["O", 0.6179, 0.7057, 0.2799], ["O", 0.2892, 0.8023, 0.2482], ["Si", 0.417, 0.381, 0.3296], ["Si", 0.9149, 0.5686, 0.7884], ["O", 0.9491, 0.0184, 0.8005], ["Be", 0.8345, 0.9103, 0.1763], ["O", 0.3054, 0.4508, 0.3511], ["O", 0.4376, 0.6507, 0.3119], ["O", 0.8877, 0.6007, 0.2249], ["O", 0.6795, 0.8857, 0.7014], ["O", 0.965, 0.3959, 0.5902], ["O", 0.4096, 0.3311, 0.2073], ["Si", 0.5163, 0.5307, 0.997], ["Si", 0.9569, 0.1484, 0.8361], ["O", 0.1139, 0.9256, 0.312], ["O", 0.0684, 0.5873, 0.5159], ["O", 0.1012, 0.5204, 0.3149], ["O", 0.5236, 0.8849, 0.3479], ["Si", 0.6286, 0.1302, 0.3092], ["Si", 0.6074, 0.8984, 0.5873], ["O", 0.2896, 0.1673, 0.1785], ["O", 0.1707, 0.4729, 0.9374], ["O", 0.4768, 0.4455, 0.5827], ["O", 0.9721, 0.8287, 0.9338], ["O", 0.1465, 0.9528, 0.8605], ["O", 0.3881, 0.5133, 0.9664], ["O", 0.6153, 0.0345, 0.5928], ["Si", 0.1499, 0.0709, 0.9323], ["Si", 0.6086, 0.1213, 0.8902], ["O", 0.7819, 0.3462, 0.0756], ["O", 0.7105, 0.4, 0.8654], ["O", 0.3261, 0.8432, 0.7715], ["O", 0.125, 0.8062, 0.7078], ["O", 0.5805, 0.5733, 0.8856], ["O", 0.7348, 0.4647, 0.2946], ["O", 0.3113, 0.3181, 0.0098], ["O", 0.9154, 0.8188, 0.1851], ["Si", 0.7162, 0.0188, 0.6857], ["Si", 0.3101, 0.6801, 0.2887], ["Si", 0.6791, 0.5205, 0.8143], ["O", 0.6475, 0.2218, 0.9651], ["Si", 0.0242, 0.857, 0.3797], ["O", 0.2354, 0.6683, 0.4011], ["O", 0.4808, 0.8507, 0.5949], ["Be", 0.5265, 0.6408, 0.2115], ["O", 0.6948, 0.8659, 0.4858], ["O", 0.9147, 0.5905, 0.6554], ["O", 0.3277, 0.0007, 0.3177], ["O", 0.7384, 0.8854, 0.276], ["O", 0.5824, 0.8814, 0.1369], ["O", 0.8324, 0.0292, 0.6253], ["O", 0.4929, 0.1515, 0.833], ["O", 0.9995, 0.6245, 0.8744], ["O", 0.2913, 0.1898, 0.7467], ["Si", 0.4166, 0.1485, 0.7256], ["Si", 0.6826, 0.3471, 0.9866], ["Si", 0.9552, 0.5219, 0.5466], ["Si", 0.2146, 0.4792, 0.2557], ["O", 0.0567, 0.9909, 0.6104], ["O", 0.1981, 0.3724, 0.1811], ["O", 0.2632, 0.5912, 0.199], ["Be", 0.3867, 0.1007, 0.2413], ["Si", 0.1993, 0.834, 0.8162], ["O", 0.7923, 0.5911, 0.8299], ["Be", 0.5462, 0.6612, 0.3886], ["O", 0.2629, 0.9004, 0.5736], ["O", 0.0758, 0.815, 0.4949], ["Be", 0.0515, 0.4493, 0.9407], ["O", 0.1732, 0.7464, 0.9128], ["O", 0.0876, 0.1686, 0.8644], ["O", 0.6672, 0.4106, 0.4932], ["Be", 0.3023, 0.0599, 0.086], ["Si", 0.293, 0.4274, 0.9317], ["O", 0.5232, 0.6157, 0.0957], ["Si", 0.2999, 0.2929, 0.1384], ["O", 0.5325, 0.4478, 0.3286], ["O", 0.5838, 0.6154, 0.4956], ["Si", 0.9942, 0.3475, 0.7108], ["O", 0.849, 0.0149, 0.1157], ["O", 0.4043, 0.0244, 0.6836], ["O", 0.2682, 0.0976, 0.971], ["O", 0.0324, 0.7219, 0.3228], ["Si", 0.966, 0.7009, 0.1911], ["O", 0.6533, 0.5173, 0.6837], ["O", 0.4348, 0.0453, 0.1278], ["O", 0.037, 0.0332, 0.0083], ["Si", 0.6498, 0.3897, 0.3623], ["O", 0.9639, 0.441, 0.805], ["O", 0.3169, 0.3932, 0.8042], ["Si", 0.3693, 0.9015, 0.6559], ["Be", 0.004, 0.9406, 0.8958], ["O", 0.2258, 0.9665, 0.1284], ["O", 0.4259, 0.2955, 0.4312], ["O", 0.6988, 0.0906, 0.7959], ["Si", 0.561, 0.0115, 0.103], ["O", 0.1229, 0.3304, 0.7204], ["O", 0.8911, 0.5176, 0.4293], ["O", 0.5924, 0.0194, 0.9748], ["O", 0.6528, 0.2604, 0.3284], ["O", 0.4981, 0.1015, 0.3349], ["Si", 0.911, 0.3376, 0.115]]}, "structure_after_r2scan": {"lattice_angstrom": [[12.0, 0.227, 0.015], [0.227, 12.425, 0.162], [0.015, 0.162, 11.934]], "sites_fractional": [["Si", 0.7686, 0.9372, 0.4062], ["O", 0.5801, 0.4174, 0.038], ["O", 0.4688, 0.2233, 0.6301], ["O", 0.9824, 0.3894, 0.023], ["O", 0.9215, 0.2482, 0.7481], ["Si", 0.2393, 0.9241, 0.2484], ["O", 0.9582, 0.2051, 0.1409], ["Si", 0.109, 0.6245, 0.3944], ["O", 0.9303, 0.3889, 0.2398], ["Si", 0.1356, 0.8828, 0.5977], ["Si", 0.609, 0.8385, 0.2637], ["O", 0.6386, 0.0891, 0.1833], ["O", 0.7204, 0.0599, 0.3883], ["Si", 0.8639, 0.4895, 0.2952], ["O", 0.8766, 0.1585, 0.9515], ["Be", 0.9515, 0.0144, 0.666], ["Si", 0.9287, 0.1021, 0.0678], ["O", 0.2886, 0.3459, 0.5902], ["Si", 0.4186, 0.3257, 0.5581], ["Be", 0.4487, 0.9814, 0.3595], ["Si", 0.5989, 0.4907, 0.5598], ["Si", 0.2516, 0.3182, 0.7178], ["O", 0.0365, 0.6755, 0.0806], ["O", 0.9044, 0.9105, 0.3998], ["Si", 0.0416, 0.7267, 0.9511], ["O", 0.6181, 0.7075, 0.2757], ["O", 0.293, 0.8021, 0.245], ["Si", 0.4184, 0.3786, 0.323], ["Si", 0.9106, 0.577, 0.7865], ["O", 0.9489, 0.0279, 0.8], ["Be", 0.8307, 0.9121, 0.1812], ["O", 0.3074, 0.4529, 0.3437], ["O", 0.4391, 0.6477, 0.3061], ["O", 0.8838, 0.5992, 0.2214], ["O", 0.6929, 0.8954, 0.7152], ["O", 0.9587, 0.4024, 0.5931], ["O", 0.41, 0.3254, 0.2025], ["Si", 0.5128, 0.5279, 0.9951], ["Si", 0.9529, 0.1533, 0.8399], ["O", 0.1137, 0.9204, 0.3077], ["O", 0.0654, 0.5845, 0.5137], ["O", 0.1, 0.526, 0.3084], ["O", 0.5228, 0.882, 0.3553], ["Si", 0.6261, 0.1283, 0.3118], ["Si", 0.6153, 0.9015, 0.6017], ["O", 0.2847, 0.1703, 0.1795], ["O", 0.1661, 0.4752, 0.934], ["O", 0.4797, 0.436, 0.5823], ["O", 0.9711, 0.8361, 0.9324], ["O", 0.1479, 0.9531, 0.8639], ["O", 0.3833, 0.5079, 0.9692], ["O", 0.6143, 0.0346, 0.5983], ["Si", 0.151, 0.0686, 0.9339], ["Si", 0.6116, 0.1266, 0.8908], ["O", 0.7825, 0.3357, 0.083], ["O", 0.7185, 0.399, 0.8703], ["O", 0.3309, 0.8448, 0.7815], ["O", 0.1295, 0.8089, 0.7122], ["O", 0.5719, 0.5637, 0.8763], ["O", 0.7358, 0.4573, 0.2875], ["O", 0.3086, 0.3153, 0.0043], ["O", 0.9004, 0.8125, 0.1746], ["Si", 0.7214, 0.0256, 0.688], ["Si", 0.3095, 0.6791, 0.283], ["Si", 0.6793, 0.5143, 0.8122], ["O", 0.6416, 0.2265, 0.9647], ["Si", 0.0268, 0.854, 0.3804], ["O", 0.2339, 0.6651, 0.397], ["O", 0.4912, 0.8523, 0.6114], ["Be", 0.5282, 0.647, 0.2031], ["O", 0.6999, 0.866, 0.4974], ["O", 0.9064, 0.5961, 0.6506], ["O", 0.3263, 0.9975, 0.3189], ["O", 0.7357, 0.8854, 0.283], ["O", 0.5825, 0.8859, 0.139], ["O", 0.8353, 0.0353, 0.62], ["O", 0.4915, 0.1475, 0.8337], ["O", 0.9928, 0.6397, 0.8648], ["O", 0.2888, 0.1945, 0.7473], ["Si", 0.4136, 0.1459, 0.7254], ["Si", 0.6838, 0.3444, 0.991], ["Si", 0.9498, 0.5253, 0.5446], ["Si", 0.2151, 0.4849, 0.2473], ["O", 0.0608, 0.9898, 0.607], ["O", 0.1983, 0.3801, 0.1756], ["O", 0.2625, 0.5961, 0.1913], ["Be", 0.3831, 0.1, 0.2438], ["Si", 0.2019, 0.8349, 0.8225], ["O", 0.785, 0.5908, 0.83], ["Be", 0.5473, 0.6549, 0.3839], ["O", 0.2702, 0.8965, 0.5753], ["O", 0.0827, 0.813, 0.4969], ["Be", 0.0487, 0.4427, 0.9364], ["O", 0.1733, 0.7462, 0.9183], ["O", 0.0851, 0.1671, 0.8659], ["O", 0.6706, 0.3993, 0.4884], ["Be", 0.3043, 0.0638, 0.0845], ["Si", 0.2903, 0.4271, 0.9287], ["O", 0.5218, 0.6167, 0.0876], ["Si", 0.2974, 0.2929, 0.1362], ["O", 0.533, 0.4421, 0.3202], ["O", 0.585, 0.6024, 0.4902], ["Si", 0.9896, 0.3547, 0.7163], ["O", 0.8536, 0.0192, 0.1317], ["O", 0.3973, 0.0252, 0.6865], ["O", 0.2708, 0.0983, 0.9662], ["O", 0.0271, 0.7232, 0.3221], ["Si", 0.958, 0.6993, 0.1881], ["O", 0.6602, 0.5039, 0.6792], ["O", 0.4352, 0.0505, 0.1275], ["O", 0.039, 0.0324, 0.0134], ["Si", 0.6516, 0.3822, 0.3556], ["O", 0.9653, 0.4515, 0.8081], ["O", 0.3164, 0.3954, 0.7995], ["Si", 0.3733, 0.9025, 0.664], ["Be", 0.0043, 0.9458, 0.8974], ["O", 0.2302, 0.9708, 0.1259], ["O", 0.4273, 0.2944, 0.4276], ["O", 0.7047, 0.1015, 0.7946], ["Si", 0.5632, 0.0145, 0.1042], ["O", 0.1197, 0.3332, 0.7243], ["O", 0.8858, 0.5203, 0.426], ["O", 0.6029, 0.0238, 0.9761], ["O", 0.6516, 0.2552, 0.3248], ["O", 0.4948, 0.0983, 0.3385], ["Si", 0.9147, 0.331, 0.1185]]}, "run_times": ["r²SCAN and HSE06 on the channel's crystal in our DFT code (8 atoms): 8 s on 16 vCPUs (Intel Xeon).", "melt, quench and vibrations of the glass with PET-MAD, 6 runs (126 atoms): 2,245 to 2,468 s each on 4 vCPUs (AMD EPYC).", "r²SCAN relaxation of the glass in our DFT code, 6 runs (126 atoms): 110 to 371 s each on 16 vCPUs (AMD EPYC).", "levels of the glass in our DFT code, once with HSE06 and twice with dielectric-dependent PBE0, 6 runs (126 atoms): 200 to 376 s each on 16 vCPUs (AMD EPYC, Intel Xeon).", "melt and quench of the insulator on the channel with PET-MAD, 10 runs (292 atoms): 697 to 2,661 s each on 16 vCPUs (AMD EPYC, Intel Xeon).", "r²SCAN relaxation of the stack in our DFT code, 10 runs (388 atoms): 176 to 300 s each on 16 vCPUs (AMD EPYC, Intel Xeon)."]}